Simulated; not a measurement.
{"formula": "Mn2FeCo2IrAl2", "space_group": "P-4m2", "property": "orbital make-up of the electronic states", "method": {"name": "r²SCAN, with Löwdin's projections of the states", "program": "our DFT code", "known_error": "In our tests on 61 crystals, our DFT code and VASP agreed within 0.05 eV on a centre and 1 point on a share nine times in ten, but another choice of orbitals often changes a share by 10 to 60% of itself, and typically moves a centre by 0.1 eV, or by 0.3 for an early metal's d and 0.7 for a metal's p."}, "notes": ["Our DFT code projects the states on free atoms' orbitals, made orthogonal by Löwdin's method, and our own script averages over energy, so counts and shares are approximate.", "A shell's centre is the mean energy of the middle 80% of its filled states, over all its element's atoms, and its marks are the means around their 10% and 90% points. Its count includes its share of the bonds, so a formally empty shell has one too.", "Energies are from the Fermi level, and states are counted down to −12 eV, or −17 for Al 3p. A shell may have gaps between its marks, so its centre is a mean and needn't be a level. Weight in a distant band can pull a mark far out, and the centre too.", "Densities of states are of both spins, and are converged to about 5%, except beside narrow peaks and in dips. Those at the Fermi level are averaged over about 0.1 eV, so beside a steep edge they take in its tail.", "The rest of the states lies in shells that aren't named, such as most elements' outer s, or in no orbital, as between the atoms. Most metals' empty p shells aren't projected on, so their neighbours' counts and shares take in part of that weight.", "These states are calculated without spin–orbit coupling, which would split Ir 5d.", "The remaining notes are on the crystal's structure and ground state.", "r²SCAN puts the magnetic metals Cr, Fe and Co too low in energy beside many of their compounds, so one that has been made can seem unstable, most of all where that element is among its competing phases.", "r²SCAN can give a metal moments that are too large, or that the real one lacks, and can choose the wrong order."], "values": {"filled_shells": {"Mn 3d": {"electrons_per_atom": 5.7, "centre_eV": -2.64, "lower_mark_eV": -4.7, "upper_mark_eV": -0.9}, "Fe 3d": {"electrons_per_atom": 6.9, "centre_eV": -2.4, "lower_mark_eV": -4.0, "upper_mark_eV": -0.6}, "Co 3d": {"electrons_per_atom": 7.9, "centre_eV": -1.98, "lower_mark_eV": -4.0, "upper_mark_eV": -0.8}, "Ir 5d": {"electrons_per_atom": 8.2, "centre_eV": -3.36, "lower_mark_eV": -5.4, "upper_mark_eV": -1.0}, "Al 3p": {"electrons_per_atom": 2.6, "centre_eV": -3.77, "lower_mark_eV": -6.6, "upper_mark_eV": -1.1}}, "states_at_the_fermi_level_per_eV_per_atom": 0.46, "mean_states_per_eV_per_atom_in_ranges_from_the_fermi_level": {"−1.5 to 0 eV": 1.17, "−0.3 to 0 eV": 0.51, "0 to 0.3 eV": 0.42, "0 to 1.5 eV": 0.45}, "shares_at_the_fermi_level_percent": {"Fe 3d": 31, "Mn 3d": 24, "Co 3d": 15, "Ir 5d": 13, "Al 3p": 8, "the rest": 8}, "states_at_the_fermi_level_per_eV_per_atom_of_its_element": {"Mn 3d": 0.45, "Fe 3d": 1.14, "Co 3d": 0.29, "Ir 5d": 0.48, "Al 3p": 0.16}}, "structure": {"cell": {"a": 4.12, "c": 5.847}, "sites": [["Mn", "2g", 0, 0.5, 0.2414], ["Fe", "1a", 0, 0, 0], ["Co", "1b", 0.5, 0.5, 0], ["Co", "1d", 0, 0, 0.5], ["Ir", "1c", 0.5, 0.5, 0.5], ["Al", "2g", 0, 0.5, 0.7498]], "relaxed_in": "r²SCAN", "starting_structure": "a calculated one from the Open Quantum Materials Database"}, "ground_state": {"method": "r²SCAN", "program": "our DFT code", "energy_above_hull_meV_per_atom": 129, "magnetic_order": "ferrimagnetic"}, "notes_on_the_results": {"notes": ["Within 1.5 eV of the Fermi level the density of states, per eV and atom and averaged over about 0.1 eV, is highest (2.07) at −1.30 eV. It stays above half of that from −2.08 to −0.63 eV, which reaches beyond those 1.5 eV. Within 1.5 eV of the Fermi level it is lowest (0.23) at +1.45 eV."]}, "run_times": {"this_property": ["Our DFT code, r²SCAN single point with density of states (8 atoms, 486 k-points, 2,816-point k-mesh for the density of states, spin-polarised): 57 s on 16 vCPUs (AMD EPYC)."]}}